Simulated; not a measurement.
{"formula": "Eu2AlTiO6", "space_group": "P2_1/c", "property": "electric field gradients and quadrupole couplings", "method": {"name": "r²SCAN", "program": "dft", "known_error": "In our tests on 74 crystals, none a known magnet or with a U, 83 quadrupole couplings lay typically 10% from the measured ones, but small ones can be far off, and in four salts with nearly degenerate d orbitals Fe's Mössbauer splittings were mostly 1.6 to 3 times too large."}, "notes": ["The gradients are for atoms at rest. Vzz is the tensor's principal value of largest size. A coupling is the size of eQVzz/h, for the isotope's tabulated quadrupole moment Q (Stone, IAEA, INDC(NDS)-0833, 2021). A site's number counts its element's sites in the structure's order.", "Spin–orbit coupling is left out, which can move the gradients at and beside Eu. In our tests it moved some heavy elements' by next to nothing, and Bi's in Bi₂Se₃ by over half.", "The gradients are those of the magnetic state, whose order, uneven filling of the orbitals or slight distortion can give a site a gradient or an asymmetry that the structure's symmetry forbids. Where it makes a site's atoms differ, the largest is given. An NQR line leaves out the hyperfine field of that order, which would split it.", "The remaining notes are on the crystal's structure and ground state.", "r²SCAN can make the volume of a compound of divalent Eu 5% too small. It also binds trivalent Eu too weakly, by about 0.6 eV for each Eu atom beyond its usual error, in our test against measurement.", "r²SCAN can choose the wrong magnetic order in a metal."], "caution": "Some of these results are doubtful; see the notes after them.", "structure": {"cell": {"a": 5.396, "b": 5.39, "c": 9.349, "beta": 125.21}, "sites": [["Eu", "4e", 0.2465, 0.0196, 0.7496], ["Al", "2a", 0, 0, 0], ["Ti", "2d", 0.5, 0, 0.5], ["O", "4e", 0.1933, 0.2271, 0.4725], ["O", "4e", 0.2445, 0.7207, 0.4722], ["O", "4e", 0.3002, 0.0066, 0.2467]], "relaxed_in": "r²SCAN", "starting_structure": "a guess, made by putting other elements into another crystal's structure, and relaxing or resizing it with learned potentials"}, "values": {"sites": {"Eu": {"Vzz_1e21_V_per_m2": null}, "Al": {"Vzz_1e21_V_per_m2": -0.11, "asymmetry": 0.47, "Vzz_axis": "at 28° to its shortest bond (to O)", "isotope": "27Al", "quadrupole_coupling_size_MHz": 0.373, "highest_NQR_line_MHz": 0.108}, "Ti": {"Vzz_1e21_V_per_m2": -0.35, "asymmetry": 0.16, "isotope": "49Ti", "quadrupole_coupling_size_MHz": 2.07, "highest_NQR_line_MHz": 0.442}, "O1": {"Vzz_1e21_V_per_m2": 1.7, "asymmetry": 0.78, "isotope": "17O", "quadrupole_coupling_size_MHz": 1.05, "highest_NQR_line_MHz": 0.289}, "O2": {"Vzz_1e21_V_per_m2": 1.74, "asymmetry": 0.72, "isotope": "17O", "quadrupole_coupling_size_MHz": 1.07, "highest_NQR_line_MHz": 0.298}, "O3": {"Vzz_1e21_V_per_m2": 1.72, "asymmetry": 0.55, "isotope": "17O", "quadrupole_coupling_size_MHz": 1.07, "highest_NQR_line_MHz": 0.304}}}, "ground_state": {"method": "r²SCAN", "program": "dft", "energy_above_hull_meV_per_atom": 0, "magnetic_order": "ferromagnetic", "kind_of_order_is_decided_in_this_method": false}, "notes_on_the_results": {"notes": ["In 10²¹ V/m², Vzz comes out as −9.22 (asymmetry 0.50) at Eu. That isn't given as a value, since the f shell isn't half full, and this calculation can't be relied on for which of its orbitals are filled.", "By Löwdin's projections, Al's p orbital along the axis of Vzz holds 0.45 electrons, and the two across it 0.45 each on average. These counts move charge from anions to cations, so they compare only between sites with like neighbours, and to about 0.03 electron. In our tests an imbalance of under 0.2 electron followed the gradient poorly.", "At Ti, O1, O2 and O3, a coarser mesh of k-points may change the gradient by up to a quarter, or by 0.04 × 10²¹ V/m² where it is small.", "The remaining notes are on the crystal's structure and ground state.", "Its Eu has a moment of about 6 μB, which marks it as trivalent, or nearly so. The real trivalent ion has no moment in its ground state, since its orbital moment, which is left out here, cancels its spin. r²SCAN also puts its one empty majority-spin 4f level at or just above the Fermi level, which closes any real gap or makes it far too narrow.", "The magnetic order is undecided, since the lowest states are too close to rank with confidence.", "r²SCAN puts europium's filled 4f states too high, which often closes a gap, and then makes its magnetic order unreliable. In that functional the crystal's electrons nearly fill whole bands, so the real one may well be a semiconductor."]}, "run_times": {"this_property": ["r²SCAN single point with electric field gradients, 2 runs (20 atoms, spin-polarised): 94 s (392 k-points) and 2.6 min (840 k-points) on 16 vCPUs (Intel Xeon).", "r²SCAN single point (20 atoms, 392 k-points, spin-polarised): 66 s on 16 vCPUs (AMD EPYC).", "Together these used 85 vCPU-minutes."]}}